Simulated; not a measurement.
{"formula": "(HNO3)(XeF2)", "space_group": "Pnma", "property": "lattice thermal conductivity", "of": {"temperature_K": 300}, "method": {"name": "the phonons' Boltzmann equation with three-phonon, four-phonon and isotope scattering, and wave-like tunnelling between branches, on forces from r²SCAN+rVV10", "program": "The DFT code, phono3py 4.13 and FourPhonon 1.3, with our own scripts for the force constants", "known_error": "In our tests near 300 K, some in PBEsol, crystals that were too anharmonic for this method or had imaginary modes came out at 0.3 to 4 times the measured value."}, "notes": ["An element's sites are numbered in the order in which the structure lists them.", "Wavevectors q are in the reciprocal axes of the conventional cell.", "The values leave out spin–orbit coupling.", "The remaining notes are on the crystal's structure and ground state.", "In a crystal of molecules, the gap in r²SCAN+rVV10 was typically 35 to 45% narrower than by G₀W₀ in our tests."], "caution": "Some of these results are doubtful; see the notes after them.", "structure": {"cell": {"a": 17.206, "b": 5.517, "c": 4.696}, "sites": [["Xe", "4c", 0.0832, 0.25, 0.2192], ["N", "4c", 0.3252, 0.25, 0.1868], ["H", "4c", 0.2573, 0.25, 0.5026], ["O", "4c", 0.2673, 0.25, 0.0388], ["O", "4c", 0.3146, 0.25, 0.4751], ["O", "4c", 0.3922, 0.25, 0.1116], ["F", "4c", 0.0103, 0.25, 0.8914], ["F", "4c", 0.1612, 0.25, 0.5537]], "relaxed_in": "r²SCAN+rVV10", "starting_structure": "a measured one from the Crystallography Open Database"}, "values": {"conductivity_W_per_m_K": null}, "ground_state": {"method": "r²SCAN+rVV10", "program": "dft", "energy_above_hull_meV_per_atom": 136, "magnetic_order": "none"}, "notes_on_the_results": {"notes": ["The conductivity isn't settled, since the calculation gives its phonons a mean width of 35.4% of their frequencies, counting none as over 100%, which is too wide for the method, whose limit is 8%. That width may be the method's error, since the crystal has stiff bonds, with phonons up to 3317 cm⁻¹, and where such bonds swing, as in a molecular ion, this method can overstate four-phonon scattering. Without four-phonon scattering, whose calculated rates are unsure once they are so high, the mean width would be 5.5%. The fitted force constants give no imaginary phonon.", "Much of the heat would pass by tunnelling between modes, which this method overestimates in a crystal of weakly bound layers, chains or molecules. The solution itself came to 0.75 W/(m K), as a mean over directions. That and the figures below may be far off, and count as no values. In our tests, crystals that were too anharmonic mostly came out at 0.4 to 0.9 times their measured conductivities, but CuI at 4 times. The force constants were fitted to the forces in 46 randomly displaced supercells, with Born charges found by perturbation theory with r²SCAN.", "By direction, the solution came to 1.21 W/(m K) along a, 0.33 along b and 0.72 along c. The lowest isn't settled, since much of it is tunnelling between modes, which this method overestimates across weakly bound layers or chains. The middle principal value, 0.72, may be too high, since 70% of it is tunnelling between modes, which this method overestimates across weakly bound chains or molecules.", "The heat capacity is 1.96 MJ/(m³ K). In displacements as large as classical thermal motion's, the cubic forces are 15% of the harmonic ones. The strongest bonds set that figure, which says little of a loosely held atom. Over all the modes, most of which carry little heat, the phonons' widths are on average 35.4% of their frequencies, and would be 5.5% without four-phonon scattering. Four-phonon collisions make 51% of the scattering of those that carry the heat.", "Half of the heat is carried by phonons below 31 cm⁻¹, and nine tenths below 444, in a spectrum that reaches 3317 and whose widest gap runs from 1707 to 3253. Half is carried by free paths of over 3.5 nm, in modes that hold 1.0% of the heat capacity. Half is carried by phonons that are faster than 1.5 km/s, and half by those that live longer than 2.5 ps. These medians follow whichever modes still carry the heat, so more scattering can raise them.", "By frequency, in steps of 100 cm⁻¹ from zero, the shares of the heat are 82, 2, 1, 0, 8 and 5%, with 1% above 600. By branch, counted from the lowest at each wavevector, the first 6 carry 18, 17, 13, 10, 10 and 2%, and the other 90 together 30%.", "These are the 8 modes with the largest shares of the heat on this mesh of 147 wavevectors, each with its number of equivalent wavevectors, its frequency, speed and lifetime, and their joint share: branch 1 at q = (1/3, 1/7, 0), ×4, 14 cm⁻¹, 1.7 km/s, 7.2 ps, 3.6%; branch 2 at q = (1/3, 0, 0), ×2, 12 cm⁻¹, 1.9 km/s, 13 ps, 3.5%; branch 5 at q = (1/3, 1/7, 0), ×4, 31 cm⁻¹, 2.5 km/s, 3.0 ps, 3.2%; branch 3 at q = (1/3, 0, 0), ×2, 19 cm⁻¹, 2.4 km/s, 7.5 ps, 3.1%; branch 3 at q = (0, 1/7, 0), ×2, 24 cm⁻¹, 2.6 km/s, 4.5 ps, 3.0%; branch 5 at q = (1/3, 0, 1/7), ×4, 35 cm⁻¹, 2.5 km/s, 2.2 ps, 2.9%; branch 2 at q = (0, 1/7, 0), ×2, 14 cm⁻¹, 1.6 km/s, 11 ps, 2.8%; branch 4 at q = (0, 1/7, 1/7), ×4, 31 cm⁻¹, 2.1 km/s, 3.3 ps, 2.8%. The modes nearest Γ also stand for the longer waves that the mesh misses, so their shares, and those of the lowest frequencies, depend on the mesh. The four-phonon rates are sampled at random, so the lifetime and share of a mode that is scattered mostly that way can be far off.", "It would be 76% higher without four-phonon scattering, the same with one isotope of each element, and the same by relaxation times. Tunnelling between modes gives 69% of it, or 0.52 W/(m K), which is left out of the shares of the heat above. Our own correction for the longest sound waves, which phono3py's mesh samples poorly, gives 5% of the conductivity. In grains of 100 nm, whose walls scatter every phonon, it is 0.74 W/(m K), or 99% as much. That includes 0.52 W/(m K) of tunnelling, which was calculated again with the walls' scattering added to the modes' widths. Of the heat in those grains, tunnelling aside, half is carried below 33 cm⁻¹ and nine tenths below 444, and the lowest three branches carry 46%. Tunnelling isn't calculated again for the mean values without four-phonon scattering and with one isotope of each element, but is held at 0.52 W/(m K).", "By the fitted force constants, the lowest optical mode at Γ is 28 cm⁻¹, moving the atoms mostly along b, with 66% of its kinetic energy on Xe, 20% on F (13% on F1) and 11% on O; and the lowest mode of the waves that double the cell, at q = (1/2, 0, 0), is 15 cm⁻¹, moving the atoms mostly along b, with 57% of its kinetic energy on Xe, 20% on O and 17% on F. Under 40 cm⁻¹ the fit can be off by tens of cm⁻¹, and can hide a weak instability. A mode can be low because its atoms are heavy, so these shares needn't show which atom is held most loosely.", "At 300 K its phonons are strongly damped. Heat then also shifts their frequencies, which is left out, and can change the value by a third or more. The widths and the four-phonon share may be too high, and the conductivity too low, since the crystal has stiff bonds, with phonons up to 3317 cm⁻¹, and where such bonds swing, as in a molecular ion, this method can overstate four-phonon scattering. Hydrogen's zero-point motion is large, and its effect on the force constants is left out. In our test, r²SCAN gave LiH 1.5 times its measured conductivity, and NaH 3 times a pressed pellet's.", "A separate calculation of its harmonic spectrum, by frozen waves, found no imaginary mode at its own wavevectors."]}, "run_times": {"this_property": ["Drawing of randomly displaced supercells: 2 s on 4 vCPUs (Intel Xeon).", "r²SCAN+rVV10 single point, 50 runs: from 9 s (96 atoms, 3 k-points) to 29 s (96 atoms, 6 k-points) on 16 vCPUs (Intel Xeon), summing to 16 min.", "r²SCAN DFPT permittivity and Born charges with their ground state (32 atoms, 24 k-points, further k-points of its own for the field's response): 24 s on 16 vCPUs (Intel Xeon).", "phono3py and FourPhonon, phonon Boltzmann transport with three-phonon scattering and randomly sampled four-phonon processes, after a fit of force constants to given forces (32 atoms, 147 three-phonon q-points): 6.7 min on 16 vCPUs (AMD EPYC).", "Together these used 6.0 vCPU-hours."]}}